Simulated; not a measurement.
{"formula": "Na2MgPuS4", "space_group": "P2/m", "property": "orbital make-up of the electronic states", "method": {"name": "r²SCAN, with Löwdin's projections of the states", "program": "our DFT code", "known_error": "In our tests on 61 crystals, our DFT code and VASP agreed within 0.05 eV on a centre and 1 point on a share nine times in ten, but another choice of orbitals often changes a share by 10 to 60% of itself, and typically moves a centre by 0.1 eV, or by 0.3 for an early metal's d and 0.7 for a metal's p."}, "notes": ["Our DFT code projects the states on free atoms' orbitals, made orthogonal by Löwdin's method, and our own script averages over energy, so counts and shares are approximate.", "A shell's centre is the mean energy of the middle 80% of its filled states, over all its element's atoms, and its marks are the means around their 10% and 90% points. Its count includes its share of the bonds, so a formally empty shell has one too.", "Energies are from the valence-band top, and states are counted down to −12 eV, or −17 for Pu 6d and S 3p. A shell may have gaps between its marks, so its centre is a mean and needn't be a level. Weight in a distant band can pull a mark far out, and the centre too.", "In reality the 5f states of Pu are much changed by spin–orbit coupling and by correlation, which are left out, so their figures are only a rough guide.", "The shares of the highest filled and the lowest empty state are means over any states that are degenerate with them. Those within 0.3 eV can differ, since a flatter band nearby can outweigh that state.", "The rest of the states lies in shells that aren't named, such as most elements' outer s, or in no orbital, as between the atoms. Most metals' empty p shells aren't projected on, so their neighbours' counts and shares take in part of that weight.", "The d shell of Pu is wide enough to take in part of the neighbours' states, so its weight in the filled states can be too high.", "The remaining notes are on the crystal's structure and ground state.", "A partly filled 5f shell has several states in r²SCAN, and a calculation can end in one that is up to 0.1 eV per atom above the lowest, with another gap and another ranking of the magnetic orders.", "r²SCAN puts the filled 5f levels of plutonium too high and the empty ones too low, so the real gap may be much wider than r²SCAN's.", "r²SCAN can choose the wrong magnetic order, or give one to a crystal that really has none."], "caution": "The crystal's structure or ground state is in some doubt; see the notes after the results.", "values": {"filled_shells": {"Pu 6d": {"electrons_per_atom": 2.4, "centre_eV": null, "lower_mark_eV": null, "upper_mark_eV": -1.5}, "Pu 5f": {"electrons_per_atom": 5.1, "centre_eV": -1.15, "lower_mark_eV": -2.2, "upper_mark_eV": -0.3}, "S 3p": {"electrons_per_atom": 4.9, "centre_eV": -1.83, "lower_mark_eV": -3.2, "upper_mark_eV": -0.6}}, "shares_within_0.3_eV_of_the_valence_band_top_percent": {"Pu 5f": 54, "S 3p": 44, "the rest": 2}, "shares_within_0.3_eV_of_the_conduction_band_bottom_percent": {"Pu 5f": 79, "S 3p": 17, "Pu 6d": 1, "the rest": 3}, "shares_of_the_highest_filled_state_percent": {"Pu 5f": 59, "S 3p": 40, "the rest": 2}, "shares_of_the_lowest_empty_state_percent": {"Pu 5f": 81, "S 3p": 15, "the rest": 4}}, "structure": {"cell": {"a": 6.615, "b": 3.949, "c": 6.955, "beta": 108.64}, "sites": [["Na", "1a", 0, 0, 0], ["Na", "1e", 0.5, 0.5, 0], ["Mg", "1f", 0, 0.5, 0.5], ["Pu", "1g", 0.5, 0, 0.5], ["S", "2m", 0.238, 0, 0.7197], ["S", "2n", 0.255, 0.5, 0.2747]], "relaxed_in": "r²SCAN", "starting_structure": "a calculated one from the Alexandria database"}, "ground_state": {"method": "r²SCAN", "program": "our DFT code", "energy_above_hull_meV_per_atom": 20, "magnetic_order": "antiferromagnetic"}, "notes_on_the_results": {"notes": ["Part of Pu 6d lies far down, among the s bands, which pull its lower mark down to −11.8 eV, and can pull its centre too, which comes out at −4.55 eV, so neither is given as a value.", "The remaining notes are on the crystal's structure and ground state.", "The ground state's moments on plutonium are the spins alone, without the orbital moments that spin–orbit coupling brings. The real moments on plutonium, and their order, may be quite different, or they may vanish."]}, "run_times": {"this_property": ["Our DFT code, r²SCAN single point with density of states (16 atoms, 5×5×5 k-mesh, 9×9×9 k-mesh for the density of states, spin-polarised): 1.9 min on 16 vCPUs (Intel Xeon)."]}}